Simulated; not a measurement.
{"formula": "Mg2Ga5", "space_group": "I4/mmm", "property": "phonon-limited electrical resistivity", "method": {"name": "Harmonic phonons and their coupling to the electrons by linear response in r²SCAN, without spin–orbit coupling, and then the Boltzmann equation, whose result our own script scales to the converged plasma energy", "program": "dft", "known_error": "In our tests it gave 0.35 to 1.6 times the measured resistivities of 37 compounds, and typically 0.85 times."}, "notes": ["The mesh of phonons stands for a supercell 11 Å wide. The electrons' smearing of 0.4 eV, with which the phonons were calculated, can hide a weak charge-density wave. For the sums over the Fermi surface, the phonons and their coupling were interpolated onto a much denser mesh.", "The resistivity that is given without an axis is the inverse of the conductivity's mean over directions, the mean free path is a mean too, and the plasma energy a root mean square.", "In our tests on 20 superconductors, λ in r²SCAN was typically 1.5 times the value inferred from experiment."], "values": {"resistivity_300K_microohm_cm": 17, "resistivity_by_axis_300K_microohm_cm": {"a": 14, "c": 30}, "resistivity_rise_300K_percent_per_K": 0.36, "resistivity_77K_microohm_cm": 2.9, "resistivity_of_8nm_wire_along_best_of_three_axes_300K_microohm_cm": 33, "current_weighted_mean_free_path_300K_nm": 13, "drude_lifetime_300K_fs": 12, "electronic_thermal_conductivity_by_wiedemann_franz_300K_W_per_m_K": 43, "plasma_energy_eV": 4.9, "plasma_energy_by_axis_eV": {"a": 5.4, "c": 3.7}, "root_mean_square_fermi_speed_1e6_m_per_s": 0.9, "states_of_both_spins_at_fermi_level_per_eV_per_atom": 0.21, "electron_phonon_coupling_lambda": 0.38, "transport_electron_phonon_coupling": 0.36, "phonon_energy_below_which_half_of_the_transport_coupling_lies_meV": 15, "phonon_energy_below_which_half_of_the_resistivity_at_77K_lies_meV": 11}, "structure": {"cell": {"a": 8.568, "c": 7.067}, "sites": [["Mg", "8h", 0.2008, 0.2008, 0], ["Ga", "4e", 0, 0, 0.2055], ["Ga", "16n", 0, 0.2985, 0.3181]], "relaxed_in": "r²SCAN", "starting_structure": "a calculated one from the Materials Project"}, "ground_state": {"method": "r²SCAN", "program": "dft", "energy_above_hull_meV_per_atom": 0, "magnetic_order": "none"}, "notes_on_the_results": {"notes": ["In μΩ cm, the resistivity is 1207 times the transport coupling, λ_tr, over the square of the plasma energy in eV, times 0.96 for how fully 300 K excites the phonons, and times 0.98 for the rest: the current favours the states that scatter least, and the bands change within kT of the Fermi level. The rise with temperature and the value at 77 K are by Ziman's formula, which at 77 K lay 10 to 80% above the full Boltzmann equation in our tests.", "The wire is a square one along a, the best of three directions at right angles, whose walls scatter every electron diffusely. Wires in other directions may differ: in our two tests on cubic metals, they gave up to 7% more in NiAl, and about twice as much in ReO₃.", "The mean free path isn't scaled to the converged plasma energy, and its convergence with the mesh for the Fermi surface wasn't checked. With an eighth of the points on the mesh for the Fermi surface, the resistivity comes out 7% higher, and changes by up to 12% along single directions, and the wire's differs by 9%. That is usually mostly the coarser mesh's own error, and no error bar. The density of states on the mesh for the Fermi surface is 4% above the converged one, so λ is probably about as much too high. The figure that is given for the states at the Fermi level is the converged one, and not the mesh's. The phonons' own mesh wasn't refined. At q = (0.5, 0, 0.5) and q = (0.5, 0.5, 0) in the reciprocal axes of the cell that is given, where a distortion would double the primitive cell, the phonons are merely interpolated, so an instability there could be missed."]}, "run_times": {"this_property": ["r²SCAN single point, 2 runs (14 atoms): 6 s (32 k-points) and 16 s (7×7×7 k-mesh) on 4 vCPUs (AMD EPYC).", "r²SCAN relaxation (14 atoms, 144 k-points, 2 steps): 8 s on 16 vCPUs (AMD EPYC).", "r²SCAN DFPT electron–phonon coupling with its ground state, Boltzmann resistivity and Eliashberg equations (14 atoms, 108 k-points, 4-point q-mesh, 2,048-point fine k- and q-mesh): 75 min on 60 vCPUs (Intel Xeon).", "Together these used 75 vCPU-hours."]}}